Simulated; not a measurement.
{"material": "amorphous SiO₂/largely crystalline HfO₂ with an oxide layer of 50% Cs and 50% Hg", "family": "dipole layers between amorphous silica and largely crystalline hafnia", "design": {"dopant": "Hg", "codopant": "Cs", "share": 50}, "added_cations_1e14_per_cm2": {"Cs": 3.63, "Hg": 3.63}, "method": "Learned potentials made this structure. NEP89 quenched the two films, and PET-MAD relaxed them, and then, with every mass set to 25 u, melted the middle of the stack at 5000 K, held it at 3200 K for 4.5 ps, cooled it to 1400 K in 9 ps and then to 100 K, and relaxed it. r²SCAN at 500 eV (PAW, Γ point, dipole correction) then relaxed it for up to 12 steps, towards 0.12 eV/Å. Atoms tagged 0 stayed where the potentials put them, and those tagged 2 moved as one body. The undoped stacks' and crystalline oxides' values were calculated beforehand in the DFT code, with the same PAW files. A threshold shift is the vacuum step of a blank, which is the same stack with a layer of HfO₂, less this stack's.", "check_against_measurements": "This method missed its check: for six elements, differences between mean shifts were 0.32 V off, where 0.25 was allowed and predicting no change gives 0.44. That supports a large change's direction, and not its size. The other quantities are unchecked. No measured shift was compared for Cs. No measured shift was compared for Hg.", "limits": "There is no silicon channel, gate metal or fixed charge, and the layer was put at the interface by hand. The potentials have no explicit long-range electrostatics. PET-MAD's energies favour large dipoles more than r²SCAN's do, so it probably exaggerates differences between layers. The slab's free faces can set its gap. The melt's height is fixed by an assumed volume for each oxide, which the added thickness mostly repeats.", "note": "This is one small glass. Its step scatters from glass to glass by 0.6 to 1.2 V, depending on the layer, so only the mean of many is a prediction. A state's shares are as the DFT code divides it among the atoms, and another division would give other shares.", "zero_of_the_shifts": "The blank only adds HfO₂ to HfO₂, which should shift nothing, yet its vacuum step lies 0.26 ± 0.05 V from that of the stack with no layer, for an unknown cause. So the zero of these shifts is unsure by about that much, and those from the blank were mostly more negative than the measured ones.", "threshold_shift_of_all_cells_V": {"mean": -1.656, "standard_error": 0.107, "cells": 99, "mean_from_the_stack_with_no_layer": -1.392}, "r2SCAN": {"vacuum_step_hafnia_less_silica_eV": -0.161, "slab_gap_eV": 0.807, "highest_filled_state_shares": {"O": 0.85, "Si": 0.0, "Hf": 0.0, "Hg": 0.1, "Cs": 0.05}, "lowest_empty_state_shares": {"O": 0.49, "Si": 0.02, "Hf": 0.02, "Hg": 0.46, "Cs": 0.01}, "threshold_shift_V": -1.466, "largest_force_left_eV_per_angstrom": 0.774, "dopants": {"Cs": {"effective_coordination_number": 4.55, "oxygen_bond_angstrom": 2.977, "share_of_its_oxygens_on_Si": 0.36, "share_of_its_oxygens_on_Hf": 0.57}, "Hg": {"effective_coordination_number": 2.28, "oxygen_bond_angstrom": 2.053, "share_of_its_oxygens_on_Si": 0.33, "share_of_its_oxygens_on_Hf": 0.56}}, "Si_O_Si_bridges": 46, "oxygens_on_one_Si": 4, "O_O_bonds": 0}, "structure_from_the_learned_potentials": {"cell_angstrom": [10.5, 10.5, 30.0], "elements": "O O O Si O Si Si Si O O O O O O Si O Si Si O O O O O O Si O Si O O Si Si Si O Si O O O Si Si O O O O O O O O Si O O O Si O Si O O O O O O Si O Si O Si O Si O Si O Si O O O O O O O Hf O O O O O O Hf Hf Hf O Hf O Hf O O Hf O O O O O O O O O O Hf O O Hf O O O O Hf O Hf Hf O O O O Hf O Hf O O Hf O O O Hf Hf O O Hf Hf Hf Hf O Hf Hf O O Hf O Hg Cs Cs Hg O O O Hg Hg Cs Cs O O", "tags": "10100011111111100111100011000101010111110011101110101110000000100111000011211211212212221111122212121121122211221111222221211221111121222221222111111111111111", "positions_angstrom": [[6.62, 7.87, 11.267], [4.009, 0.845, 5.857], [2.411, 0.949, 12.88], [4.506, 9.771, 5.972], [3.148, 3.468, 6.324], [2.521, 4.906, 6.921], [3.459, 5.565, 9.83], [9.31, 2.934, 9.333], [5.204, 0.509, 12.854], [10.352, 5.153, 10.958], [9.066, 1.762, 12.742], [8.946, 7.085, 12.091], [2.975, 7.064, 10.101], [1.785, 6.71, 12.481], [5.23, 1.988, 12.317], [4.399, 2.02, 8.217], [7.486, 9.611, 6.163], [4.453, 1.051, 9.624], [4.013, 2.926, 12.923], [2.93, 0.712, 10.242], [8.455, 9.72, 12.277], [7.993, 0.663, 6.022], [10.472, 0.589, 6.407], [8.596, 8.468, 5.749], [8.198, 8.393, 11.418], [7.64, 5.745, 10.312], [9.773, 7.464, 6.305], [3.448, 8.718, 5.261], [9.188, 4.302, 8.434], [2.049, 0.123, 11.534], [3.411, 1.947, 6.92], [8.861, 5.595, 11.433], [0.634, 7.739, 5.416], [1.008, 3.984, 10.993], [2.069, 1.305, 7.578], [0.394, 0.165, 11.597], [2.312, 2.735, 14.886], [9.714, 0.225, 12.791], [2.472, 2.499, 13.305], [8.229, 2.901, 10.527], [2.666, 6.396, 6.213], [0.243, 10.16, 8.802], [8.726, 8.671, 9.904], [2.473, 4.483, 10.534], [1.326, 3.336, 12.457], [9.349, 5.873, 6.232], [5.47, 10.21, 9.617], [1.946, 7.656, 11.247], [0.63, 7.987, 10.334], [8.902, 1.745, 8.3], [5.131, 2.052, 10.696], [9.834, 4.478, 6.946], [5.005, 5.555, 10.476], [8.111, 2.91, 12.153], [0.327, 2.878, 9.974], [1.863, 9.152, 7.101], [10.144, 7.732, 7.882], [6.03, 9.548, 5.391], [9.42, 3.087, 6.141], [0.948, 4.583, 7.095], [9.185, 1.55, 6.7], [3.348, 5.159, 8.278], [6.24, 6.616, 10.238], [7.209, 9.273, 7.726], [2.166, 7.961, 5.987], [6.604, 2.776, 12.7], [10.21, 8.663, 9.224], [8.498, 4.467, 12.569], [1.078, 0.036, 7.462], [4.611, 9.432, 7.57], [5.838, 8.989, 8.524], [5.655, 7.423, 8.913], [0.663, 2.478, 19.09], [5.901, 6.05, 19.082], [1.728, 4.315, 24.687], [4.744, 0.829, 17.219], [8.648, 6.03, 18.931], [4.167, 0.806, 24.737], [9.842, 0.834, 19.58], [8.406, 0.828, 21.011], [1.763, 2.569, 22.73], [5.89, 2.662, 19.12], [1.727, 0.815, 24.683], [6.98, 7.81, 24.688], [0.635, 0.829, 21.141], [5.605, 4.309, 23.214], [0.356, 4.312, 23.211], [8.273, 6.058, 24.311], [0.598, 4.309, 20.999], [7.271, 2.558, 20.578], [3.436, 6.058, 19.064], [1.947, 6.077, 20.572], [5.858, 4.329, 21.112], [4.17, 4.308, 24.738], [5.604, 0.808, 23.215], [9.418, 0.811, 24.739], [5.903, 9.474, 19.112], [1.765, 9.56, 22.729], [8.377, 4.308, 20.736], [9.42, 4.31, 24.737], [0.635, 9.658, 19.135], [0.617, 7.81, 21.019], [9.736, 2.563, 22.921], [3.416, 2.697, 19.038], [8.661, 2.452, 19.045], [8.271, 9.558, 24.313], [9.741, 9.563, 22.924], [4.488, 2.558, 22.924], [7.272, 9.582, 20.576], [3.129, 4.337, 20.951], [7.015, 6.061, 22.728], [9.739, 6.061, 22.918], [3.148, 7.786, 20.94], [4.569, 4.328, 19.548], [5.862, 7.787, 21.105], [9.869, 4.301, 19.204], [8.27, 2.56, 24.314], [4.49, 9.557, 22.921], [7.016, 9.555, 22.73], [6.979, 4.312, 24.684], [1.729, 7.809, 24.681], [4.629, 0.853, 19.218], [1.766, 6.057, 22.725], [9.852, 7.814, 19.121], [0.642, 6.079, 19.056], [4.49, 6.058, 22.921], [0.354, 0.814, 23.214], [9.801, 8.06, 17.124], [3.114, 0.812, 20.693], [5.994, 7.717, 14.785], [2.023, 9.542, 20.573], [2.02, 2.573, 20.566], [9.421, 7.808, 24.734], [5.872, 0.815, 21.008], [0.356, 7.809, 23.209], [5.608, 7.807, 23.214], [3.02, 6.057, 24.31], [3.02, 2.56, 24.312], [4.17, 7.807, 24.738], [7.321, 6.065, 20.535], [3.021, 9.557, 24.312], [7.013, 2.558, 22.731], [6.976, 0.809, 24.684], [4.584, 7.8, 19.528], [8.644, 9.745, 19.041], [0.833, 3.344, 16.094], [7.275, 5.654, 16.418], [4.229, 5.767, 13.633], [5.542, 9.292, 13.781], [9.926, 4.217, 17.123], [10.097, 10.325, 14.258], [2.56, 9.108, 11.691], [0.706, 9.477, 16.361], [2.961, 0.154, 16.505], [10.484, 6.599, 14.632], [7.468, 10.236, 16.428], [3.419, 9.429, 19.035], [8.374, 7.824, 20.672]]}, "structure_after_r2SCAN": {"cell_angstrom": [10.5, 10.5, 30.0], "elements": "O O O Si O Si Si Si O O O O O O Si O Si Si O O O O O O Si O Si O O Si Si Si O Si O O O Si Si O O O O O O O O Si O O O Si O Si O O O O O O Si O Si O Si O Si O Si O Si O O O O O O O Hf O O O O O O Hf Hf Hf O Hf O Hf O O Hf O O O O O O O O O O Hf O O Hf O O O O Hf O Hf Hf O O O O Hf O Hf O O Hf O O O Hf Hf O O Hf Hf Hf Hf O Hf Hf O O Hf O Hg Cs Cs Hg O O O Hg Hg Cs Cs O O", "tags": "10100011111111100111100011000101010111110011101110101110000000100111000011211211212212221111122212121121122211221111222221211221111121222221222111111111111111", "positions_angstrom": [[6.597, 7.949, 11.279], [4.009, 0.845, 5.857], [2.383, 1.058, 12.689], [4.506, 9.771, 5.972], [3.148, 3.468, 6.324], [2.521, 4.906, 6.921], [3.415, 5.639, 9.814], [9.28, 2.94, 9.324], [5.089, 0.646, 12.9], [10.268, 5.228, 10.9], [8.996, 1.787, 12.737], [8.877, 7.111, 12.11], [2.916, 7.166, 9.927], [1.928, 6.671, 12.364], [5.132, 2.103, 12.322], [4.399, 2.02, 8.217], [7.486, 9.611, 6.163], [4.468, 1.059, 9.598], [3.925, 3.089, 12.916], [2.925, 0.678, 10.116], [8.564, 9.717, 12.35], [7.993, 0.663, 6.022], [10.472, 0.589, 6.407], [8.596, 8.468, 5.749], [8.183, 8.437, 11.427], [7.556, 5.769, 10.348], [9.773, 7.464, 6.305], [3.448, 8.718, 5.261], [9.188, 4.302, 8.434], [2.023, 0.165, 11.388], [3.411, 1.947, 6.92], [8.795, 5.632, 11.436], [0.634, 7.739, 5.416], [0.937, 4.086, 10.94], [2.069, 1.305, 7.578], [0.367, 0.276, 11.429], [2.033, 2.594, 14.773], [9.778, 0.331, 12.662], [2.381, 2.587, 13.166], [8.178, 2.904, 10.506], [2.666, 6.396, 6.213], [0.243, 10.16, 8.802], [8.706, 8.73, 9.918], [2.394, 4.567, 10.476], [1.23, 3.464, 12.423], [9.349, 5.873, 6.232], [5.497, 10.235, 9.608], [1.955, 7.677, 11.167], [0.562, 7.988, 10.363], [8.902, 1.745, 8.3], [5.04, 2.094, 10.705], [9.834, 4.478, 6.946], [4.914, 5.658, 10.548], [8.045, 2.946, 12.122], [0.282, 2.913, 9.988], [1.863, 9.152, 7.101], [10.144, 7.732, 7.882], [6.03, 9.548, 5.391], [9.42, 3.087, 6.141], [0.948, 4.583, 7.095], [9.185, 1.55, 6.7], [3.348, 5.159, 8.278], [6.18, 6.669, 10.283], [7.209, 9.273, 7.726], [2.166, 7.961, 5.987], [6.543, 2.839, 12.682], [10.188, 8.673, 9.22], [8.472, 4.479, 12.557], [1.078, 0.036, 7.462], [4.611, 9.432, 7.57], [5.838, 8.989, 8.524], [5.655, 7.423, 8.913], [0.852, 3.49, 18.379], [6.068, 7.022, 18.372], [1.934, 5.317, 23.959], [5.105, 1.801, 16.516], [8.796, 6.959, 18.274], [4.373, 1.808, 24.009], [9.993, 1.872, 18.882], [8.598, 1.842, 20.311], [1.969, 3.57, 22.002], [6.094, 3.683, 18.382], [1.933, 1.817, 23.955], [7.186, 8.811, 23.96], [0.856, 1.758, 20.361], [5.81, 5.311, 22.486], [0.562, 5.314, 22.483], [8.479, 7.06, 23.583], [0.823, 5.277, 20.294], [7.455, 3.561, 19.886], [3.595, 7.042, 18.334], [2.176, 7.078, 19.852], [6.053, 5.319, 20.376], [4.376, 5.31, 24.01], [5.81, 1.809, 22.487], [9.623, 1.813, 24.011], [6.113, 10.464, 18.416], [1.971, 10.562, 22.001], [8.582, 5.277, 20.092], [9.626, 5.312, 24.009], [0.984, 10.936, 18.071], [0.823, 8.951, 20.167], [9.942, 3.565, 22.193], [3.608, 3.676, 18.296], [8.832, 3.45, 18.32], [8.477, 10.56, 23.585], [9.947, 10.565, 22.196], [4.694, 3.56, 22.196], [7.48, 10.56, 19.893], [3.328, 5.329, 20.222], [7.22, 7.062, 22.0], [9.945, 7.062, 22.19], [3.364, 8.827, 20.155], [4.751, 5.332, 18.825], [6.041, 8.767, 20.359], [10.05, 5.282, 18.607], [8.476, 3.562, 23.586], [4.695, 10.559, 22.193], [7.222, 10.556, 22.002], [7.185, 5.314, 23.956], [1.935, 8.81, 23.953], [4.89, 1.898, 18.537], [1.971, 7.058, 21.997], [9.938, 8.657, 18.505], [0.806, 7.03, 18.401], [4.696, 7.06, 22.193], [0.559, 1.815, 22.486], [9.854, 8.982, 16.566], [3.352, 1.772, 19.944], [5.582, 7.931, 15.042], [2.239, 10.547, 19.792], [2.233, 3.559, 19.849], [9.627, 8.81, 24.006], [6.085, 1.83, 20.267], [0.562, 8.811, 22.481], [5.814, 8.809, 22.486], [3.226, 7.059, 23.582], [3.225, 3.561, 23.584], [4.375, 8.809, 24.01], [7.456, 7.025, 19.865], [3.227, 10.558, 23.584], [7.219, 3.56, 22.003], [7.182, 1.81, 23.956], [4.814, 8.77, 18.753], [8.931, 10.694, 18.42], [0.752, 3.89, 15.718], [7.316, 5.751, 15.9], [3.873, 5.846, 14.255], [5.245, 9.424, 13.884], [10.092, 5.212, 16.496], [10.433, 10.501, 14.075], [2.471, 9.152, 11.66], [0.644, 10.597, 16.025], [3.314, 0.981, 15.991], [10.634, 7.318, 14.46], [7.567, 10.942, 15.81], [3.591, 10.394, 18.174], [8.526, 8.774, 20.026]]}, "run_times": ["melt and quench of 2 cells with the learned potential PET-MAD, 64 runs (158 atoms): 2,548 to 8,130 s each on 4 vCPUs (AMD EPYC, Intel Xeon).", "r²SCAN relaxation, 119 runs (158 atoms): 164 to 1,508 s each on 16 vCPUs (AMD EPYC, Intel Xeon).", "HSE06 single point, 3 runs (158 atoms): 474 to 675 s each on 16 vCPUs (AMD EPYC)."]}